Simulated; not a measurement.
{"formula": "La2Cu4Zn5", "space_group": "Fmmm", "property": "electric field gradients and quadrupole couplings", "method": {"name": "r²SCAN", "program": "dft", "known_error": "In our tests on 74 crystals, 83 quadrupole couplings of various elements lay typically 10% from the measured ones, and within 25% four times in five, though small ones can be far off."}, "notes": ["The gradients are for atoms at rest. Vzz is the tensor's principal value of largest size. A coupling is the size of eQVzz/h, for the isotope's tabulated quadrupole moment Q (Stone, IAEA, INDC(NDS)-0833, 2021). A site's number counts its element's sites in the structure's order."], "caution": "Some of these results are doubtful; see the notes after them.", "structure": {"cell": {"a": 5.336, "b": 9.103, "c": 15.922}, "sites": [["La", "8i", 0, 0, 0.3643], ["Cu", "16m", 0, 0.1544, 0.1295], ["Zn", "4a", 0, 0, 0], ["Zn", "8e", 0.25, 0.25, 0], ["Zn", "8f", 0.25, 0.25, 0.25]], "relaxed_in": "r²SCAN", "starting_structure": "a calculated one from the Alexandria database"}, "values": {"sites": {"La": {"Vzz_1e21_V_per_m2": 6.48, "asymmetry": 0.04, "isotope": "139La", "quadrupole_coupling_size_MHz": 32.3, "highest_NQR_line_MHz": 6.92}, "Cu": {"Vzz_1e21_V_per_m2": -2.85, "asymmetry": 0.66, "Vzz_axis": "towards a neighbouring Zn", "isotope": "63Cu", "quadrupole_coupling_size_MHz": 15.2, "highest_NQR_line_MHz": 8.1}, "Zn1": {"Vzz_1e21_V_per_m2": -4.7, "asymmetry": 0.51, "isotope": "67Zn", "quadrupole_coupling_size_MHz": 13.9, "highest_NQR_line_MHz": 3.97}, "Zn2": {"Vzz_1e21_V_per_m2": 2.07, "asymmetry": 0.71, "isotope": "67Zn", "quadrupole_coupling_size_MHz": 6.09, "highest_NQR_line_MHz": 1.69}, "Zn3": {"Vzz_1e21_V_per_m2": 6.33, "asymmetry": 0.76, "isotope": "67Zn", "quadrupole_coupling_size_MHz": 18.7, "highest_NQR_line_MHz": 5.14}}}, "ground_state": {"method": "r²SCAN", "program": "dft", "energy_above_hull_meV_per_atom": 26, "magnetic_order": "none"}, "notes_on_the_results": {"notes": ["By Löwdin's projections, Cu's d orbitals hold 9.76 electrons, and dxy + dx²−y² − (dxz + dyz)/2 − dz² is 0.00, with z along the axis of Vzz. These counts move charge from anions to cations, so they compare only between sites with like neighbours, and to about 0.03 electron. A positive imbalance makes Vzz more positive, but uneven p orbitals, which aren't counted, often outweigh it.", "At La, Zn1, Zn2 and Zn3, a coarser mesh of k-points may change the gradient by up to a quarter, or by 0.04 × 10²¹ V/m² where it is small."]}, "run_times": {"this_property": ["r²SCAN single point with electric field gradients (11 atoms, 1,029 k-points): 22 s on 16 vCPUs (AMD EPYC).", "r²SCAN single point with electric field gradients (11 atoms, 448 k-points): 48 s on 4 vCPUs (AMD EPYC).", "r²SCAN single point (11 atoms, 448 k-points): 35 s on 4 vCPUs (AMD EPYC).", "Together these used 11 vCPU-minutes."]}}